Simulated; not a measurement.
{"formula": "Zn2Si2As3P", "space_group": "C2", "property": "effective masses", "method": {"name": "r²SCAN without spin–orbit coupling or phonons, as the bare bands' conductivity masses, averaged over each edge's carriers at 300 K", "program": "The DFT code and BoltzTraP2 26.3.1", "known_error": "In our tests against HSE06 with spin–orbit coupling, r²SCAN's mean masses were 8% off for the electrons of 12 semiconductors and 13% off for the holes of nine, which were mostly too light."}, "notes": ["A carrier's mass is the harmonic mean over directions.", "The distance to the next band is the least at one k-point, among the states within 0.1 eV of the edge.", "The remaining notes are on the crystal's structure and ground state.", "The gap in r²SCAN is typically 20 to 30% too narrow, by our tests."], "structure": {"cell": {"a": 12.109, "b": 5.558, "c": 5.537, "beta": 116.83}, "sites": [["Zn", "4c", 0.1212, 0, 0.8622], ["Si", "4c", 0.1232, 0.514, 0.3786], ["As", "2a", 0, 0.2727, 0], ["As", "4c", 0.2499, 0.7599, 0.2612], ["P", "2b", 0, 0.7401, 0.5]], "relaxed_in": "r²SCAN", "starting_structure": "a calculated one from the Materials Project"}, "values": {"electron_mass_mₑ": 0.38, "electron_masses_by_direction_mₑ": {"along b": 0.3, "at 4° from c": 0.4, "at 4° from the normal to the bc plane": 0.45}, "electron_density_of_states_mass_mₑ": 0.73, "effective_density_of_conduction_states_at_300_K_per_cm3": 1.6e+19, "conduction_bottom_at": "Γ", "distance_to_the_next_conduction_band_eV": 0.19, "hole_mass_mₑ": 0.35, "hole_masses_by_direction_mₑ": {"at 26° from the normal to the ab plane": 0.22, "along b": 0.42, "at 26° from a": 0.62}, "hole_density_of_states_mass_mₑ": 0.43, "effective_density_of_valence_states_at_300_K_per_cm3": 7e+18, "valence_top_at": "Γ", "distance_to_the_next_valence_band_eV": 0.07}, "ground_state": {"method": "r²SCAN", "program": "dft", "energy_above_hull_meV_per_atom": 4, "magnetic_order": "none"}, "run_times": {"this_property": ["r²SCAN single point with band energies (8 atoms, 60 k-points, bands at 95 k-points): 11 s on 4 vCPUs (AMD EPYC).", "r²SCAN single point with band energies, 4 runs (8 atoms, 60 k-points): from 8 s (bands at 260 k-points) to 28 s (bands at 320 k-points) on 16 vCPUs (AMD EPYC), summing to 55 s.", "BoltzTraP2, band interpolation and Boltzmann transport (8 atoms, 7 bands, 612 irreducible k-points): 7 s on 4 vCPUs (AMD EPYC).", "Together these used 16 vCPU-minutes."]}}